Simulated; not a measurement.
{"material": "amorphous Sb₂₇Ge₂₀Se₅₃", "nominal_atomic_percent": {"Ge": 20.0, "Sb": 27.0, "Se": 53.0}, "how_its_cells_were_made": "A learned potential (a NEP) cooled 6 melts of about 100 atoms (starting temperature 1200 K) at 0.7 K/ps, under 0.3 GPa, and another, PET-MAD, annealed them. VASP, in r²SCAN+rVV10 without spin, then relaxed each glass's atoms and volume at 0 K. The melts were cooled under a load, which was chosen to bring six trial glasses near their measured densities. So fast a quench leaves more disorder than a real glass has, and the composition may really crystallise or unmix.", "cell": "Number 2 of 6. One cell's values scatter about the glass's.", "atoms_in_the_cell": {"Ge": 20, "Sb": 28, "Se": 54}, "structure": {"method": "A learned potential's quench, last relaxed in r²SCAN+rVV10 by our DFT code.", "cubic_cell_side_angstrom": 14.512, "positions_angstrom": {"Ge": [[3.88, 3.79, 6.49], [9.24, 6.19, 12.75], [6.33, 6.8, 7.68], [11.61, 6.62, 12.16], [12.18, 11.84, 0.43], [10.18, 12.11, 5.43], [3.84, 7.9, 1.24], [1.66, 11.94, 7.92], [12.69, 3.8, 9.72], [11.1, 1.99, 10.26], [11.51, 6.09, 1.01], [6.87, 12.66, 12.56], [12.93, 5.83, 4.51], [8.32, 12.32, 8.5], [10.0, 14.23, 8.3], [5.04, 10.71, 12.98], [13.12, 0.78, 13.57], [13.88, 10.0, 8.82], [12.99, 12.59, 3.23], [7.63, 0.49, 4.97]], "Sb": [[4.74, 14.34, 10.19], [0.78, 2.85, 0.4], [7.14, 9.91, 5.21], [7.16, 5.65, 3.93], [3.91, 12.54, 0.26], [0.58, 6.3, 8.27], [0.53, 3.28, 11.07], [12.88, 8.96, 12.58], [7.14, 10.03, 1.5], [3.3, 7.66, 11.89], [2.67, 7.47, 6.65], [9.44, 4.95, 5.65], [0.87, 5.8, 0.3], [10.43, 13.42, 11.78], [5.33, 5.66, 12.81], [10.69, 9.67, 14.35], [5.65, 12.46, 7.19], [0.91, 1.23, 7.4], [7.38, 14.13, 1.38], [8.59, 2.23, 1.18], [8.73, 8.63, 9.78], [5.08, 10.92, 3.37], [6.33, 4.35, 10.46], [4.53, 2.8, 2.82], [1.5, 0.37, 3.17], [0.58, 9.07, 5.32], [14.48, 4.33, 6.21], [3.05, 1.08, 5.49]], "Se": [[0.35, 2.69, 2.95], [0.01, 0.8, 11.55], [8.21, 12.45, 4.12], [6.15, 7.75, 0.84], [14.48, 7.31, 3.5], [9.18, 6.3, 0.67], [12.23, 3.52, 7.42], [11.36, 13.63, 1.8], [6.46, 3.63, 1.19], [8.64, 11.1, 10.61], [3.05, 11.73, 6.06], [13.82, 11.85, 7.37], [2.71, 9.09, 14.05], [14.15, 13.95, 4.74], [8.64, 8.89, 3.35], [5.59, 0.37, 3.26], [8.66, 4.05, 12.06], [12.85, 12.75, 12.81], [8.99, 12.66, 13.9], [5.83, 7.38, 5.41], [12.46, 8.27, 1.23], [4.84, 11.82, 9.56], [14.28, 11.49, 1.57], [11.82, 10.83, 4.29], [3.35, 5.6, 1.08], [7.39, 14.34, 10.93], [4.51, 5.6, 8.55], [1.65, 10.04, 9.46], [9.19, 1.93, 8.85], [3.39, 8.95, 3.33], [3.17, 1.97, 0.49], [5.61, 14.44, 14.02], [1.9, 13.94, 9.15], [8.44, 5.73, 7.95], [6.31, 8.87, 8.84], [9.87, 10.75, 7.31], [12.15, 4.5, 2.64], [12.47, 4.93, 13.63], [10.95, 7.03, 5.15], [13.41, 8.15, 7.27], [10.68, 1.44, 12.61], [2.09, 3.01, 8.95], [12.03, 9.96, 10.28], [12.13, 14.46, 9.46], [4.41, 3.4, 11.97], [1.14, 6.28, 12.21], [5.56, 0.48, 7.77], [9.26, 1.8, 3.63], [2.65, 5.38, 5.03], [7.86, 8.05, 12.18], [3.2, 12.26, 12.34], [10.74, 14.35, 6.0], [6.11, 3.61, 5.23], [11.77, 6.02, 9.88]]}}, "density": {"method": "The volume that VASP's r²SCAN+rVV10 gave after the learned potential's quench.", "known_error": "It was about 4% under the measured density in 32 chalcogenide glasses and films.", "g_per_cm3": 4.96}, "thermal_conductivity": {"method": "Calculated by the harmonic theory of Allen and Feldman, in r²SCAN+rVV10 without spin, by our plane-wave PAW DFT code. That relaxed the cell's atoms again at its volume, to 0.003 eV/Å, and found its force constants by perturbation theory, at 300 eV and Γ. They were interpolated to 4×4×4 wavevectors, with the long-ranged forces of the Born charges. A mode's diffusivity sums its couplings to the others by the heat flux, and we gave that sum's delta function a Gaussian's standard deviation of 0.36 meV, which is four spacings of the lower half of the modes. The modes have Bose–Einstein statistics, and the structure is frozen at every temperature. Anharmonicity, the long free paths of sound waves, any electrons' heat and a film's interfaces are left out.", "known_error": "It usually reads low, and it failed its check on changes. For about 35 chalcogenide glasses and films at room temperature, it gave a median of about 0.75 of the measured value, and 0.6 to 1.15 for eight in ten. Most bulk selenides read about 0.7, as did Ge₂Sb₂Te₅, the best-measured film, while one laboratory's films and two Te-rich glasses mostly read high. It followed the changes among bulk Ge–Ga–Se glasses, but among like tellurides it did worse than assuming none. Other temperatures are unchecked, and many such glasses soften or crystallise below 600 K.", "cautions": ["Some of these results are doubtful; see the notes after them."], "at_300_k_w_per_m_k": 0.156, "along_x_y_and_z_at_300_k_w_per_m_k": [0.159, 0.149, 0.159], "by_temperature_w_per_m_k": {"100 K": 0.143, "150 K": 0.15, "200 K": 0.153, "250 K": 0.155, "300 K": 0.156, "400 K": 0.157, "500 K": 0.157, "600 K": 0.157}, "notes_on_the_results": {"cautions": ["In this cell, some interpolated modes away from Γ are imaginary, and are left out."]}}, "dielectric_response": {"method": "Perturbation theory in r²SCAN+rVV10 by our DFT code, on one shifted k-point, with the ions' part from the harmonic modes at Γ. One soft mode can dominate that part in a cell.", "known_error": "These weren't checked against measurements, and defect levels in a quenched cell's gap can inflate them. In 99 chalcogenide cells the electronic constant was a median 6% above that of a method in VASP, and the static one 9%. In this cell, the program warned that the k-points may be too few for this response.", "electronic_dielectric_constant": 11.0, "static_dielectric_constant": 24.0, "mean_born_charges_e": {"Ge": 2.3, "Sb": 1.9, "Se": -1.84}}, "run_times": ["r²SCAN+rVV10 relaxation, perturbation theory with a field and Allen–Feldman sums in our DFT code (102 atoms): 1,178 s on 16 vCPUs (AMD EPYC)."]}